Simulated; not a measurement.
{"formula": "Na4SiSe4", "space_group": "Pnma", "property": "refractive index and optical absorption", "method": {"name": "r²SCAN+rVV10 by independent particles, moved to HSE06's gap, without excitons, local fields, phonons or spin–orbit coupling", "program": "dft", "known_error": "In our tests on 54 crystals with direct gaps over 1.2 eV, it missed the refractive index measured below the gap by 3% on average, while Abbe numbers were about a quarter too high, and absorption near the edge was often only half the measured."}, "notes": ["The onsets share the error of HSE06's gap. In our tests on 150 semiconductors to which it gave 1 to 4 eV, HSE06 missed the measured gap by 0.3 eV on average, and was up to about 1 eV too narrow in ionic ones.", "The remaining notes are on the crystal's structure and ground state.", "A real form can lie above another if it is made at high pressure or temperature. DFT can also misrank two forms, as r²SCAN puts rutile above anatase, and hcp Co above bcc.", "The gap in r²SCAN+rVV10 is typically 20 to 30% too narrow, by our tests."], "caution": "The crystal's structure or ground state is in some doubt; see the notes after the results.", "values": {"refractive_index_at_long_wavelengths": 2.07, "electronic_permittivity": 4.29, "refractive_index_at_589_nm": 2.17, "refractive_index_at_589_nm_by_polarisation": {"along a": 2.17, "along b": 2.16, "along c": 2.17}, "birefringence_at_long_wavelengths": 0.006, "birefringence_at_589_nm": 0.011, "abbe_number": 16, "onset_of_direct_absorption_at_1_per_μm_eV": 3.61, "onset_above_band_gap_eV": 0.37, "onset_of_direct_absorption_at_10_per_μm_eV": 4.15, "direct_absorption_at_589_nm_per_μm": 0, "efficiency_of_an_ideal_solar_cell_0.5_μm_thick_by_direct_absorption_percent": 0.8}, "structure": {"cell": {"a": 14.129, "b": 9.091, "c": 7.121}, "sites": [["Na", "4a", 0, 0, 0], ["Na", "4c", 0.0477, 0.25, 0.5033], ["Na", "8d", 0.2342, 0.5518, 0.6397], ["Si", "4c", 0.3338, 0.25, 0.7251], ["Se", "4c", 0.1793, 0.25, 0.8239], ["Se", "4c", 0.3579, 0.25, 0.4087], ["Se", "8d", 0.0953, 0.5464, 0.3456]], "relaxed_in": "r²SCAN+rVV10", "starting_structure": "a measured one from the Crystallography Open Database"}, "ground_state": {"method": "r²SCAN+rVV10", "program": "dft", "energy_above_hull_meV_per_atom": 14, "magnetic_order": "none"}, "notes_on_the_results": {"notes": ["Every transition is moved up by 0.45 eV, which makes the least direct gap 3.24 eV, as in HSE06. That is also its band gap.", "The transition across r²SCAN+rVV10's least direct gap, at Γ, is forbidden or nearly so: its Kane energy 2|p|²/m is under 0.01 eV. The first transition at that point whose mean Kane energy is 1 eV or more lies 0.32 eV higher.", "Direct absorption that is under 1 per μm, but can still matter in a thick piece, begins at the least direct gap of 3.24 eV.", "Some polarisation reaches 1 per μm at 3.57 eV, and at 3.72 eV all of them do, a spread of 0.15 eV. By axis, it is first reached at 3.58 eV along a, 3.59 eV along b and 3.72 eV along c.", "Up to 10 eV, the mean ε₂, smoothed by 0.1 eV, has peaks of 6.1 at 5.4 eV and 8.2 at 7.2 eV.", "The remaining notes are on the crystal's structure and ground state.", "The crystal lies 14 meV per atom above another structure of this formula, one built by analogy with a form of Cs₄SiSe₄, in space group P-43n."]}, "run_times": {"this_property": ["HSE06 single point with band energies (36 atoms, 8 k-points, bands at 4 k-points): 42 s on 32 vCPUs (Intel Xeon).", "r²SCAN+rVV10 single point with independent-particle optics (36 atoms, 16 k-points, 373 bands, k·p interpolation between the k-points): 66 s on 16 vCPUs (AMD EPYC).", "r²SCAN+rVV10 single point with independent-particle optics (36 atoms, 16 k-points, 1 k-point for the optics, 72 empty bands): 39 s on 16 vCPUs (AMD EPYC).", "Together these used 50 vCPU-minutes."]}}